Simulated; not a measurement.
{"formula": "HgVTeO6", "space_group": "C2/c", "property": "altermagnetism and spin splitting", "method": {"name": "r²SCAN", "program": "dft", "known_error": "Its classing of a given order agreed with a second analysis for all 137 antiferromagnets in our tests, so it is as sure as the calculated order and structure."}, "notes": ["The values leave out spin–orbit coupling.", "The remaining notes are on the crystal's structure and ground state.", "r²SCAN can choose the wrong magnetic order, or give one to a crystal that really has none."], "caution": "The crystal's structure or ground state is in some doubt; see the notes after the results.", "structure": {"cell": {"a": 5.091, "b": 9.212, "c": 10.275, "beta": 96.82}, "sites": [["Hg", "4a", 0, 0, 0], ["V", "4e", 0, 0.3034, 0.25], ["Te", "4e", 0, 0.6184, 0.25], ["O", "8f", 0.0996, 0.4554, 0.1463], ["O", "8f", 0.1688, 0.144, 0.138], ["O", "8f", 0.1792, 0.2403, 0.6531]], "relaxed_in": "r²SCAN", "starting_structure": "a calculated one from the Alexandria database"}, "values": {"is_altermagnet": false, "largest_spin_moment_within_a_sphere_μB": 0.74}, "ground_state": {"method": "r²SCAN", "program": "dft", "energy_above_hull_meV_per_atom": 28, "magnetic_order": "antiferromagnetic"}, "notes_on_the_results": {"notes": ["In the calculated order, spins are parallel out to 5.09 Å, and opposed in all of the V–V pairs at 5.26 Å and in all at 5.54 Å. The real crystal's pattern can be another.", "It isn't an altermagnet, since a translation takes one spin's atoms to the other's, which makes the two spins' bands the same at every k-point. None of the orders that were searched is one.", "The remaining notes are on the crystal's structure and ground state.", "The crystal's relaxation began in space group P-31c with 18 atoms in the primitive cell, and didn't keep that symmetry.", "Without a U, the gap in r²SCAN of a compound with moments on an open d shell can be several times too narrow."]}}